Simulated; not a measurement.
{"film": "amorphous In–Ga–Zn oxide (In:Ga:Zn = 2:1:2)", "defect": "an oxygen vacancy", "method": "Plane-wave PAW DFT in VASP 6.6.1, with the potentials In_d, Ga_d_GW, Zn, O and H, at 450 eV, in a periodic amorphous cell of about 72 metal atoms, made self-consistent at the one k-point (¼, ¼, ¼). Each run begins with a rough one in PBEsol, which in a charged cell gives a BRMIX warning, as it starts from neutral atoms. Every run is a single point at a structure that r²SCAN relaxed in our DFT code, in a cell that a learned potential had quenched. A defect's structure is a minimum from a search about one site. It needn't be the lowest there, nor its charge the stable one. The cell has one defect for about 100 O, and a uniform background cancels any charge. Its O are matched to the perfect film's by the least movement, which also names any vacant site, and a distance from the defect is from the nearest of that site and its H. The O K edge is the absorption of X-rays by one O's 1s electron, in the dipole approximation, as the mean of three polarisations. The cell is made self-consistent, without spin, with a whole 1s electron or half of one taken from that O and from the cell, in the meta-GGA r²SCAN or LAK. With that density held, the empty levels are found at four special k-points. A line's energy is its level, plus the cost in total energy of the whole hole in the same functional, plus one constant for each method, which puts crystalline ZnO's highest peak at 537.6 eV, the median of seven published spectra, which span 1.1 eV. Lines are Gaussians, 1 eV wide at half height, and there are no vibrations or excitations of a second electron. Everything is for 528 to 548 eV. The edge is where the cross-section first reaches 0.25 Mb, the mean energy is weighted by it, and a peak is a maximum that stands out by 3% of the highest. An initial-state shift is the depth of r²SCAN's 1s level with no hole, less the mean in the perfect cell. For that, the levels of the half of the atoms that lie furthest from the defect are aligned with the perfect cell's. The O is the hydroxyl's, or at a vacancy the one within 4 Å whose level the vacancy changes most, up or down. It's compared with the O at the same site of the perfect film. A film's spectrum would be the mean over all its O. In, Ga and Zn count as bonded to O within 2.65, 2.35 and 2.5 Å, and to H within 2.45, 2.2 and 2.25, and H to O within 1.3.", "film's_making": "The film is modelled by 7 cubic, periodic and stoichiometric cells of 161 atoms, with no surface and no hydrogen of their own. A learned potential cooled each from a melt, at 10 K/ps from 1,900 to 700 K, at no pressure. 1 more of this film's cells was dropped for beginning to crystallise. r²SCAN relaxed the cells to zero pressure, though a cube keeps a shear stress of about 1 GPa, and aged them: it put a vacancy (neutral, and +2) or a proton at each O, or a hydride beside each metal atom, relaxed, undid that and relaxed again, and kept any form that was over 0.04 eV lower with no O–O or metal–metal bond. A wider search can still find lower ones. A sputtered or ALD film isn't made so, and its structure may differ.", "known_errors": "At three sites in r²SCAN with a whole hole, a 3×3×3 mesh in place of the four k-points changed the cross-section by 1% on average, and moved the edge and peaks by at most 0.1 eV, though a faint peak can come or go. No larger cell was tried, and no second code has repeated a spectrum.", "lab_check": "Six measured peaks of crystalline β-Ga₂O₃, In₂O₃ and Mg(OH)₂ were compared with our nearest ones. On the scale that we had fixed beforehand, from the highest peaks of ZnO and MgO, r²SCAN's with a whole hole were 1.0 eV off on average, or 30% of the peaks' spacing, which misses our bar of 15%. That matched different peaks of MgO, so after seeing the spectra we set the scale here on ZnO alone. On it the miss is 0.5 eV (15%) with a whole hole in either functional, which is no fresh test. Half a hole does as well on the oxides, but gives no separate first peak in the hydroxide. The heights weren't checked, and we found no measured spectrum of a film like these or of a defect.", "series": "O K edges: oxygen vacancies in amorphous In–Ga–Zn oxide (In:Ga:Zn = 2:1:2)", "cell": {"name": "cell 6, site 137", "atoms_with_no_defect": "In28 Ga14 Zn28 O91", "side_Å": 12.82, "film's_density_g/cm³": 6.03}, "charge": "0", "metals_about_the_vacant_site_in_the_perfect_film": "In2Ga2", "atoms_within_4_Å_of_the_defect_or_described_below,_by_their_numbers_in_this_cell,_xyz_in_Å": "the vacant site: 0.00 0.00 0.00; In 13: 1.85 -0.43 0.10; Ga 32: -1.51 -1.47 -0.02; Ga 38: -0.19 0.31 2.18; O 127: -1.14 -1.23 1.77; In 23: -1.34 1.96 -0.60; O 92: -1.11 -1.17 -1.90; O 88: -1.03 1.87 1.55; O 86: -2.66 0.17 -0.26; O 124: 1.64 0.45 2.32; Zn 64: 0.65 -0.69 -2.72; O 108: 2.25 -1.12 -1.87; O 104: 0.32 3.22 -0.79; O 114: 3.23 1.21 -0.04; O 139: -1.64 1.52 -2.69; O 133: 2.78 -2.16 0.87; O 155: -2.37 -3.07 -0.33; In 19: -3.07 -0.11 -2.44; Zn 62: 0.34 3.34 2.05; In 26: 2.45 3.03 -0.72", "about_this_form": ["In r²SCAN this form's highest filled level lies over the conduction edge or within 0.3 eV of it, so in a larger cell the band may take its electrons."], "O": "atom 127", "is": "the most changed O within 4 Å", "neighbours_(and_how_many_O_each_metal_has)": "Ga at 1.85 Å (4 O), Ga at 1.85 Å (4 O), In at 2.31 Å (5 O)", "from_the_defect_Å": 2.44, "in_the_perfect_film": "Ga at 1.89 Å (5 O), Ga at 1.92 Å (5 O), In at 2.17 Å (5 O)", "moved_from_there_Å": 0.3, "initial-state_shift_in_r²SCAN_eV": 0.43, "of_which_the_change_from_the_perfect_film_eV": 0.56, "absorption_in_the_perfect_film": {"cross-section_in_Mb_at_every_0.5_eV_from_528_eV": {"r²SCAN, whole hole": "0.00 0.00 0.00 0.00 0.00 0.01 0.04 0.15 0.31 0.49 0.66 0.77 0.97 1.03 0.87 0.76 0.69 0.68 0.71 0.70 0.62 0.62 0.68 0.73 0.72 0.64 0.54 0.47 0.45 0.46 0.43 0.36 0.31 0.30 0.33 0.36 0.41 0.45 0.45 0.42 0.38", "r²SCAN, half a hole": "0.00 0.00 0.00 0.00 0.01 0.03 0.10 0.20 0.33 0.47 0.55 0.66 0.89 1.03 0.98 0.85 0.80 0.82 0.89 0.84 0.72 0.72 0.80 0.86 0.87 0.83 0.72 0.65 0.63 0.60 0.53 0.43 0.38 0.37 0.38 0.42 0.47 0.51 0.50 0.46 0.45", "LAK, whole hole": "0.00 0.00 0.00 0.00 0.00 0.01 0.05 0.17 0.34 0.52 0.68 0.77 0.94 0.98 0.85 0.76 0.68 0.67 0.69 0.67 0.59 0.58 0.63 0.68 0.68 0.61 0.52 0.45 0.43 0.44 0.42 0.36 0.31 0.31 0.34 0.38 0.43 0.45 0.44 0.40 0.37"}, "peaks_in_eV_(and_Mb)": {"r²SCAN, whole hole": "534.3 (1.05), 537.1 (0.72), 539.7 (0.74), 546.7 (0.46)", "r²SCAN, half a hole": "534.6 (1.03), 537.1 (0.89), 540.0 (0.87), 546.7 (0.51)", "LAK, whole hole": "534.3 (1.00), 539.7 (0.69), 546.5 (0.45)"}, "edge_eV": {"r²SCAN, whole hole": 531.81, "r²SCAN, half a hole": 531.72, "LAK, whole hole": 531.74}, "mean_energy_eV": {"r²SCAN, whole hole": 538.76, "r²SCAN, half a hole": 539.02, "LAK, whole hole": 538.73}}, "absorption_with_the_defect": {"cross-section_in_Mb_at_every_0.5_eV_from_528_eV": {"r²SCAN, whole hole": "0.00 0.00 0.00 0.00 0.00 0.02 0.08 0.19 0.40 0.67 0.84 0.83 0.79 0.77 0.73 0.73 0.75 0.75 0.73 0.70 0.63 0.58 0.60 0.57 0.51 0.47 0.45 0.44 0.45 0.45 0.46 0.47 0.42 0.37 0.38 0.40 0.43 0.44 0.41 0.36 0.32", "r²SCAN, half a hole": "0.00 0.00 0.00 0.00 0.02 0.09 0.17 0.27 0.45 0.68 0.80 0.85 0.89 0.84 0.80 0.81 0.85 0.88 0.89 0.87 0.75 0.71 0.72 0.69 0.62 0.58 0.56 0.57 0.57 0.56 0.58 0.54 0.47 0.45 0.45 0.47 0.50 0.50 0.45 0.39 0.37", "LAK, whole hole": "0.00 0.00 0.00 0.00 0.00 0.03 0.10 0.22 0.44 0.68 0.81 0.79 0.77 0.77 0.73 0.73 0.74 0.74 0.70 0.66 0.59 0.55 0.56 0.53 0.49 0.46 0.43 0.42 0.43 0.43 0.45 0.45 0.41 0.37 0.38 0.41 0.43 0.42 0.39 0.34 0.31"}, "peaks_in_eV_(and_Mb)": {"r²SCAN, whole hole": "533.2 (0.85), 536.2 (0.76), 543.3 (0.47), 546.4 (0.44)", "r²SCAN, half a hole": "533.9 (0.89), 537.2 (0.90), 546.2 (0.50)", "LAK, whole hole": "533.1 (0.81), 543.3 (0.46), 546.1 (0.43)"}, "edge_eV": {"r²SCAN, whole hole": 531.67, "r²SCAN, half a hole": 531.42, "LAK, whole hole": 531.58}, "mean_energy_eV": {"r²SCAN, whole hole": 538.69, "r²SCAN, half a hole": 538.75, "LAK, whole hole": 538.62}}, "change_from_the_perfect_film_eV": {"edge": {"r²SCAN, whole hole": -0.14, "r²SCAN, half a hole": -0.29, "LAK, whole hole": -0.16}, "mean energy": {"r²SCAN, whole hole": -0.08, "r²SCAN, half a hole": -0.27, "LAK, whole hole": -0.12}}, "run_times": ["r²SCAN ground state, with core levels and field gradients, in VASP, 2 runs (160 to 161 atoms): 481 to 658 s each on 16 vCPUs (AMD EPYC, Intel Xeon).", "r²SCAN single point with a core hole, and its absorption at that density, in VASP, 2 runs (160 to 161 atoms): 1,566 to 2,673 s each on 16 vCPUs (AMD EPYC, Intel Xeon).", "r²SCAN single point with half a core hole, and its absorption at that density, in VASP, 2 runs (160 to 161 atoms): 1,638 to 3,516 s each on 16 vCPUs (AMD EPYC).", "LAK single point with a core hole, and its absorption at that density, in VASP, 2 runs (160 to 161 atoms): 1,544 to 1,689 s each on 16 vCPUs (AMD EPYC, Intel Xeon).", "LAK ground state, with core levels and field gradients, in VASP, 2 runs (160 to 161 atoms): 661 to 859 s each on 16 vCPUs (AMD EPYC, Intel Xeon)."]}